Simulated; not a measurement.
{"formula": "TlCuThSe3", "space_group": "Cmcm", "property": "point defect", "of": {"defect": "Pb on Tl's site"}, "method": {"name": "HSE06 supercell at one k-point, with the atoms held where r²SCAN+rVV10 left them after a search in PBEsol, and corrected for its size", "program": "VASP 6.6.1, with our DFT code for the band gap and the permittivities, and pydefect 0.10.1 for the correction"}, "notes": ["Charges from +1 to −1 were calculated, in a supercell of 48 atoms whose images lie 9.5 Å apart. There, at one mean-value k-point, away from Γ, VASP relaxed twelve defect structures with PBEsol, and then, with r²SCAN+rVV10, the best at each charge that the defect held. A relaxation stops, often at its first step in the second functional, once it is predicted to gain under 4 meV more in the first or 8 meV in the second, and that gain is counted. One that runs out of steps may have up to 50 meV left. The size correction (after Kumagai and Oba) uses a static permittivity of 15 to 21 by axis.", "Only the nearest neighbours are listed, so longer bonds may be left out.", "The remaining notes are on the crystal's structure and ground state.", "r²SCAN+rVV10 puts Cu's and Ag's filled d levels too high, so such a compound's gap is typically 0.6 to 1.1 eV too narrow, and can close."], "caution": "Some of these results are doubtful; see the notes after them.", "structure": {"cell": {"a": 4.173, "b": 14.232, "c": 10.887}, "sites": [["Tl", "4c", 0, 0.2518, 0.25], ["Cu", "4c", 0, 0.5343, 0.25], ["Th", "4a", 0, 0, 0], ["Se", "4c", 0, 0.9328, 0.25], ["Se", "8f", 0, 0.367, 0.5664]], "relaxed_in": "r²SCAN+rVV10", "starting_structure": "a measured one from the Crystallography Open Database"}, "values": {"host_band_gap_eV": 2.26, "stable_charges": [1, 0, -1], "transition_levels": [{"charges": "+1/0", "above_valence_band_eV": 1.85, "below_conduction_band_eV": 0.41}, {"charges": "0/-1", "above_valence_band_eV": 2.0, "below_conduction_band_eV": 0.26}]}, "ground_state": {"method": "r²SCAN+rVV10", "program": "our DFT code", "energy_above_hull_meV_per_atom": 0, "magnetic_order": "none"}, "notes_on_the_results": {"notes": ["VASP then ran HSE06 on four of the defect's structures and on the perfect cell, with the atoms held. Those are the states that were stable in r²SCAN or might become so, and the hybrid hasn't tested any other charge. The valence-band top is the perfect cell's highest level, moved by r²SCAN's step from its k-point to the true top, and the gap of 2.3 eV is HSE06's by our DFT code. These values leave out spin–orbit coupling, which narrows the ground state's gap by 0.02 eV.", "As the Fermi level rises through the gap, the defect's charge goes from +1 to 0, then −1. (+1/0) lies 1.85 eV above the valence-band top and 0.41 eV below the conduction-band bottom. (0/−1) lies 2.00 eV above the valence-band top and 0.26 eV below the conduction-band bottom.", "Counting from the valence-band top, the study from r²SCAN+rVV10's energies, in the same gap, has (+1/0) at 1.65 eV; (0/−1) unsettled at 2.09 eV. That study's energy at a charge of 0 isn't plain r²SCAN's, whose self-interaction tends to spread a carrier. The trapped electron's energy is taken from its orbital, as calculated in the same structure without that carrier. Not all of that study's levels are settled.", "At a charge of +1, it has 5 Se at 2.99 to 3.21 Å and 1 Cu at 3.85 Å, where Tl had 8 Se at 3.32 to 3.82 Å and 3 Cu at 3.73 to 4.02 Å (of which 2 Cu are now 3.95 to 4.03 Å away and 3 Se are now 3.88 to 4.49 Å away), and lies 0.8 Å off the site. At a charge of 0, with one unpaired electron and 36% of the atoms' spin on one Pb, it has 6 Se at 3.09 to 3.74 Å and 2 Cu at 3.16 to 3.31 Å, where Tl had 8 Se at 3.32 to 3.82 Å and 3 Cu at 3.73 to 4.02 Å (of which 1 Cu is now 4.58 Å away and 2 Se are now 4.13 Å away), and lies 0.6 Å off the site. At a charge of −1, it has 2 Cu at 3.03 to 3.21 Å, 4 Se at 3.07 to 3.11 Å and 2 Th at 3.75 to 3.82 Å, where Tl had 8 Se at 3.32 to 3.82 Å and 3 Cu at 3.73 to 4.02 Å (of which 1 Cu is now 4.72 Å away and 4 Se are now 3.86 to 4.21 Å away), and lies 0.7 Å off the site.", "With self-interaction taken out, the study in r²SCAN traps an electron 0.61 eV from the conduction-band bottom, at a charge of 0. Methods can differ by half an eV or more on such a carrier, even on one structure.", "Spin–orbit coupling is left out, and could move a level in the 6p shell of Pb by half an eV or more, though hardly one in its 6s shell. Much of the conduction-band bottom lies on Th, whose 5f levels r²SCAN+rVV10 misplaces, so the defect's levels are less sure than usual.", "The charge 0 is stable by only 0.07 eV, which is within this method's error, so it may not be stable at all."], "on_the_method": {"known_error": "Twenty donors' levels were 0.13 eV from measured ones on average, but the eight deeper than 0.1 eV were 0.3 off and the worst 1.2."}}, "run_times": {"this_property": ["Our DFT code, r²SCAN single point, 2 runs (12 atoms): 15 s (48 k-points) and 26 s (144 k-points) on 4 vCPUs (AMD EPYC).", "Our DFT code, r²SCAN single point with band energies (12 atoms, 48 k-points, bands at 52 k-points): 11 s on 16 vCPUs (AMD EPYC).", "Our DFT code, r²SCAN single point with band energies (12 atoms, 48 k-points, bands at 16 k-points): 23 s on 4 vCPUs (AMD EPYC).", "Our DFT code, HSE06 single point with band energies (12 atoms, 48 k-points, bands at 2 k-points): 3.6 min on 16 vCPUs (Intel Xeon).", "Our DFT code, r²SCAN single point with band energies (12 atoms, 81 k-points, bands at 4 k-points): 17 s on 4 vCPUs (Intel Xeon).", "Our DFT code, r²SCAN DFPT Γ-point phonons, permittivity and Born charges with their ground state (12 atoms, 81 k-points, further k-points of its own for the field's response): 50 s on 16 vCPUs (AMD EPYC).", "pydefect, finite-size charge corrections, 19 runs: 1 to 5 s each on 4 vCPUs, summing to 39 s.", "Its runs, timed or not, include those on the perfect crystal, and the semilocal search for the defect's structures."]}}